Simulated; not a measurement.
{"formula": "MgPd12Bi3", "space_group": "P4/mmm", "property": "plasma frequency and Fermi velocity", "method": {"name": "r²SCAN", "program": "The DFT code and BoltzTraP2 26.3.1", "known_error": "In our tests on 28 metals, its plasma frequencies missed the measured ones by 13% in the median and were mostly too high, most of all in the magnets Fe and FeSn, at 1.7 and 2.6 times the measured."}, "notes": ["BoltzTraP2 interpolated the bands from 1309 irreducible k-points. The sums over the Fermi surface are at 300 K, without spin–orbit coupling. The plasma frequency is Drude's, unscreened. All electrons are taken to have one mean free path λ, which isn't calculated. Correlations that make electrons heavier are left out."], "values": {"plasma_frequency_eV": 2.35, "rms_fermi_velocity_1e5_m_per_s": 3.84, "resistivity_times_mean_free_path_1e-16_ohm_m2": 37.0, "lowest_plasma_frequency_eV": 1.71, "highest_plasma_frequency_eV": 2.61, "resistivity_times_mean_free_path_along_best_axis_1e-16_ohm_m2": 30.7, "resistivity_times_mean_free_path_along_worst_axis_1e-16_ohm_m2": 62.9}, "structure": {"cell": {"a": 4.067, "c": 16.167}, "sites": [["Mg", "1a", 0, 0, 0], ["Pd", "1c", 0.5, 0.5, 0], ["Pd", "1d", 0.5, 0.5, 0.5], ["Pd", "2h", 0.5, 0.5, 0.25], ["Pd", "4i", 0, 0.5, 0.1178], ["Pd", "4i", 0, 0.5, 0.373], ["Bi", "1b", 0, 0, 0.5], ["Bi", "2g", 0, 0, 0.2379]], "relaxed_in": "r²SCAN", "starting_structure": "a calculated one from the Alexandria database"}, "ground_state": {"method": "r²SCAN", "program": "dft", "energy_above_hull_meV_per_atom": 3, "magnetic_order": "none"}, "notes_on_the_results": {"notes": ["The plasma frequency is 2.61 eV in the ab plane and 1.71 along c, with a root mean square of 2.35. On their own k-mesh, these sums have 0.24 states per eV and atom at the Fermi level.", "The resistivity times λ is 30.7 × 10⁻¹⁶ Ω m² in the ab plane and 62.9 along c, with a harmonic mean of 37.0."]}, "run_times": {"this_property": ["r²SCAN single point with band energies, 11 runs (16 atoms, 196 k-points): from 12 s (bands at 40 k-points) to 79 s (bands at 320 k-points) on 16 vCPUs, summing to 6.6 min.", "BoltzTraP2, band interpolation and Boltzmann transport, 5 runs (16 atoms, 10 bands): from 3 s (40 irreducible k-points) to 13 s (1,309 irreducible k-points) on 4 vCPUs (Intel Xeon), summing to 30 s.", "Together these used 1.8 vCPU-hours."]}}